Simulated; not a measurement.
{"formula": "RbNa2NiO2", "space_group": "I4/mmm", "property": "Bader charges", "method": {"name": "r²SCAN, with Bader's analysis of the density", "program": "our DFT code", "known_error": "In our tests on over 100 crystals, our DFT code's and VASP's mean charges of an element differed by 0.01 e in the median, and by about 0.3 e at most, in perchlorates, where our DFT code's match a calculation with all the electrons."}, "notes": ["A Bader charge is not an oxidation state: in a salt it's usually smaller, and in an alloy it also counts how the atoms share the space.", "Our own script averages the atoms' charges, and gives any maximum of the density on a bond between two like atoms of a non-metal or metalloid to those atoms.", "The remaining notes are on the crystal's structure and ground state.", "r²SCAN can choose the wrong magnetic order, or give one to a crystal that really has none."], "caution": "The crystal's structure or ground state is in some doubt; see the notes after the results.", "values": {"mean_charges_e": {"Rb": 0.72, "Na": 0.85, "Ni": 0.3, "O": -1.36}, "mean_basin_volumes_Å3": {"Rb": 25.9, "Na": 8.8, "Ni": 21.2, "O": 18.1}}, "structure": {"cell": {"a": 4.619, "c": 9.465}, "sites": [["Rb", "2a", 0, 0, 0], ["Na", "4d", 0, 0.5, 0.25], ["Ni", "2b", 0, 0, 0.5], ["O", "4e", 0, 0, 0.3139]], "relaxed_in": "r²SCAN", "starting_structure": "a calculated one from the Materials Project"}, "ground_state": {"method": "r²SCAN", "program": "our DFT code", "energy_above_hull_meV_per_atom": 21, "magnetic_order": "antiferromagnetic", "kind_of_order_is_decided_in_this_method": false}, "notes_on_the_results": {"notes": ["The remaining notes are on the crystal's structure and ground state.", "The magnetic order is undecided, since the lowest states are too close to rank with confidence.", "The gap depends on the order: in r²SCAN and on the same k-points, another state, with a net moment of 1.0 μB per formula unit, has a gap that is 0.10 eV narrower.", "In its magnetic order, a distortion strains the crystal by up to 0.3% and shifts atoms by up to 0.03 Å, which is averaged out in the structure that is given.", "Without a U, the gap in r²SCAN of a compound with moments on an open d shell can be several times too narrow."]}, "run_times": {"this_property": ["Our DFT code, r²SCAN single point with Bader charges (12 atoms, 192 k-points, spin-polarised): 23 s on 16 vCPUs (AMD EPYC)."]}}